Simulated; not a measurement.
{"formula": "BaMn2(PO4)2", "space_group": "R-3", "property": "lattice thermal conductivity", "of": {"temperature_K": 600}, "method": {"name": "the phonons' Boltzmann equation with three-phonon, four-phonon and isotope scattering but none by spins, and wave-like tunnelling between branches, on forces from r²SCAN+U", "program": "The DFT code, phono3py 4.13 and FourPhonon 1.3, with our own scripts for the force constants", "known_error": "In our test of r²SCAN near 300 K on 7 crystals with such strongly damped phonons, it was typically a factor of 1.4 from the measured value, and mostly too low. None of those was a metal or a magnet, or held hydrogen."}, "notes": ["The crystal is taken as perfectly ordered, and any mixing of its elements on one kind of site, as in a solid solution, would usually lower the conductivity, and greatly if their masses differ widely.", "The conductivity is a mean over directions, for the perfect lattice as it is at 0 K, whether or not that survives to this temperature.", "The force constants were fitted to the forces in 108 randomly displaced supercells, with Born charges found by perturbation theory with PBEsol+U, on the crystal as relaxed in that, with a U of 3.9 eV on Mn.", "The forces are those of the antiferromagnetic state that was calculated, at 0 K. Heat that the spins carry is left out, and so is their scattering of phonons. That scattering would lower the lattice's part, above all where the spins are disordered. In our test at 300 K, MnF₂, MnO and MnTe, and NiO and Fe₂O₃ with a U, came out at 0.7 to 1.4 times their measured conductivities, but Cr₂O₃ at 3.4 times.", "The strongest bonds set the cubic forces' share, which says little of a loosely held atom.", "The carriers' medians are weighted by the heat that each mode carries, and that of the free path needn't be the product of the other two. These medians follow whichever modes still carry the heat, so more scattering can raise them.", "Branches are counted from the lowest at each wavevector.", "The phonons' mesh has 729 wavevectors, and a listed mode's share of the heat is that of all its equivalent wavevectors together. The modes nearest Γ also stand for the longer waves that the mesh misses, so their shares, and those of the lowest frequencies, depend on the mesh. The four-phonon rates are sampled at random, so the lifetime and share of a mode that is scattered mostly that way can be far off.", "Tunnelling between branches is in the conductivity, and is left out of the shares of the heat and of the medians.", "An element's sites are numbered in the order in which the structure lists them.", "The heat capacity and the diffusivity too are the vibrations' alone.", "Wavevectors q are in the reciprocal axes of the conventional cell.", "The remaining notes are on the crystal's structure and ground state.", "In our tests on oxides of divalent Mn or Ni, the gap in r²SCAN with a U was mostly too narrow, by up to 1.8 eV.", "r²SCAN+U can choose the wrong magnetic order, or give one to a crystal that really has none."], "caution": "Some of these results are doubtful; see the notes after them.", "structure": {"cell": {"a": 4.981, "c": 22.998}, "sites": [["Ba", "3a", 0, 0, 0], ["Mn", "6c", 0, 0, 0.1739], ["P", "6c", 0, 0, 0.4222], ["O", "6c", 0, 0, 0.3565], ["O", "18f", 0.0207, 0.3045, 0.555]], "relaxed_in": "r²SCAN+U (U = 1.7 eV on Mn)", "starting_structure": "a calculated one, made by putting other elements into a structure from the Materials Project or the Crystallography Open Database and relaxing it with the learned potential PET-OMat"}, "values": {"conductivity_W_per_m_K": 1.4, "conductivity_by_axis_W_per_m_K": {"a": 1.6, "b": 1.6, "c": 1.0}, "isotopically_pure_conductivity_W_per_m_K": 1.4, "conductivity_in_100_nm_grains_W_per_m_K": 1.3, "conductivity_by_axis_within_one_100_nm_grain_W_per_m_K": {"a": 1.5, "b": 1.5, "c": 0.9}, "frequency_below_which_heat_is_carried_in_100_nm_grains_cm-1": {"50%": 83, "90%": 964}, "percent_of_heat_by_the_lowest_three_branches_in_100_nm_grains": 50, "lattice_thermal_diffusivity_mm2_per_s": 0.48, "isochoric_heat_capacity_MJ_per_m3_K": 2.89, "heat_carriers": {"median_free_path_nm": 3.4, "median_speed_km_per_s": 2.5, "median_lifetime_ps": 1.5, "percent_of_heat_capacity_that_carries_half_the_heat": 1.6}, "frequency_below_which_heat_is_carried_cm-1": {"50%": 70, "90%": 953}, "percent_of_heat_by_frequency_cm-1": {"0 to 200": 77, "200 to 400": 9, "400 to 600": 4, "600 to 800": 0, "800 to 1000": 6, "1000 to 1200": 5}, "percent_of_heat_by_branch": {"1": 18, "2": 16, "3": 19, "4": 2, "5": 5, "6": 5, "7 to 39": 34}, "modes_that_carry_the_most_heat": [{"branch": 3, "at": "q = (1/9, 0, 0)", "equivalent_wavevectors": 6, "frequency_cm-1": 52, "speed_km_per_s": 5.4, "lifetime_ps": 4.0, "percent_of_heat": 5.3}, {"branch": 3, "at": "q = (0, 0, 1/3)", "equivalent_wavevectors": 2, "frequency_cm-1": 20, "speed_km_per_s": 4.0, "lifetime_ps": 29, "percent_of_heat": 3.6}, {"branch": 2, "at": "q = (1/9, 0, 0)", "equivalent_wavevectors": 6, "frequency_cm-1": 29, "speed_km_per_s": 3.2, "lifetime_ps": 6.4, "percent_of_heat": 3.0}, {"branch": 3, "at": "q = (1/9, 0, 1/3)", "equivalent_wavevectors": 6, "frequency_cm-1": 54, "speed_km_per_s": 4.9, "lifetime_ps": 3.3, "percent_of_heat": 2.9}, {"branch": 3, "at": "q = (0, 1/9, 1/3)", "equivalent_wavevectors": 6, "frequency_cm-1": 57, "speed_km_per_s": 5.0, "lifetime_ps": 2.6, "percent_of_heat": 2.5}, {"branch": 1, "at": "q = (1/9, 0, 0)", "equivalent_wavevectors": 6, "frequency_cm-1": 25, "speed_km_per_s": 2.9, "lifetime_ps": 6.3, "percent_of_heat": 2.4}, {"branch": 2, "at": "q = (0, 1/9, 1/3)", "equivalent_wavevectors": 6, "frequency_cm-1": 30, "speed_km_per_s": 2.9, "lifetime_ps": 6.6, "percent_of_heat": 2.0}, {"branch": 1, "at": "q = (0, 1/9, 1/3)", "equivalent_wavevectors": 6, "frequency_cm-1": 26, "speed_km_per_s": 2.5, "lifetime_ps": 8.3, "percent_of_heat": 1.8}], "heat_capacity_weighted_anharmonic_linewidth_percent_of_frequency": 5.5, "cubic_forces_at_classical_thermal_displacements_percent_of_harmonic": 20, "four_phonon_percent_of_heat_carrying_phonons_scattering": 22, "tunnelling_percent_of_conductivity": 31}, "ground_state": {"method": "r²SCAN+U", "program": "dft", "energy_above_hull_meV_per_atom": 0, "magnetic_order": "antiferromagnetic"}, "notes_on_the_results": {"notes": ["The conductivity would be 28% higher without four-phonon scattering, and unchanged in the relaxation-time approximation.", "Our own correction for the longest sound waves, which phono3py's mesh samples poorly, gives 7% of the conductivity.", "The grains' walls are taken to scatter every phonon. The conductivity in grains includes 0.44 W/(m K) of tunnelling, which was calculated again with the walls' scattering added to the modes' widths. The values by axis within one grain include tunnelling.", "Tunnelling isn't calculated again for the mean values without four-phonon scattering and with one isotope of each element, but is held at 0.44 W/(m K).", "By the fitted force constants, the lowest optical mode at Γ is 82 cm⁻¹, moving the atoms mostly perpendicular to c, with 67% of its kinetic energy on Ba, 17% on Mn and 12% on O (11% on O2); and the lowest mode of the waves that double the cell, at q = (0, 0, 3/2), is 57 cm⁻¹, moving the atoms mostly perpendicular to c, with 90% of its kinetic energy on Ba. A mode can be low because its atoms are heavy, so these shares needn't show which atom is held most loosely.", "At 600 K its phonons are strongly damped. Heat then also shifts their frequencies, which is left out, and can change the value by a third or more.", "A separate calculation of its harmonic spectrum, by frozen waves, found no imaginary mode at its own wavevectors."]}, "run_times": {"this_property": ["Drawing of randomly displaced supercells: 2 s on 4 vCPUs (Intel Xeon).", "r²SCAN+U single point, 108 runs (spin-polarised): from 8 s (65 atoms, 4 k-points) to 37 s (52 atoms, 2×2×2 k-mesh) on 16 vCPUs (AMD EPYC), summing to 26 min.", "r²SCAN+U single point, 4 runs (39 atoms, 6 k-points, spin-polarised): 22 to 26 s each on 4 vCPUs (AMD EPYC), summing to 94 s.", "PBEsol+U single point, 2 runs (13 atoms, spin-polarised): 12 s (64 k-points) and 34 s (256 k-points) on 4 vCPUs (AMD EPYC).", "PBEsol+U relaxation (13 atoms, 64 k-points, spin-polarised, 6 steps): 20 s on 4 vCPUs (AMD EPYC).", "PBEsol+U single point with band energies (13 atoms, 256 k-points, bands at 79 k-points, spin-polarised): 17 s on 16 vCPUs (AMD EPYC).", "PBEsol+U single point with band energies (13 atoms, 256 k-points, bands at 22 k-points, spin-polarised): 42 s on 4 vCPUs (AMD EPYC).", "PBEsol+U DFPT permittivity and Born charges with their ground state (13 atoms, 64 k-points, further k-points of its own for the field's response, spin-polarised): 22 s on 16 vCPUs (AMD EPYC).", "phono3py and FourPhonon, phonon Boltzmann transport with three-phonon scattering and randomly sampled four-phonon processes, after a fit of force constants to given forces (13 atoms, 729 three-phonon q-points): 6.5 min on 16 vCPUs (Intel Xeon).", "Together these used 9.2 vCPU-hours."]}}